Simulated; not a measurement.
{"formula": "RbMnF3", "space_group": "Pm-3m", "property": "the electronic and static permittivities, Born charges and optical vibrations at Γ", "method": {"name": "the dielectric response, starting from the crystal as relaxed in BLYP", "program": "our DFT code", "run_in": "BLYP", "as_run": ["Our DFT code calculated the response to a field and the vibrations at Γ by perturbation theory in BLYP, for the relaxed crystal, in its magnetic order."], "by_quantity": ["birefringence: BLYP, of the electrons alone, at long wavelengths; in size", "refractive index: BLYP, of the electrons alone, at long wavelengths"], "in_general": "Perturbation theory gives the electronic permittivity and, except in most magnets, the Born charges. Where it can't take the ground state's functional, another stands in. Harmonic vibrations give the ions' part. Against measurements, r²SCAN's electronic permittivity was typically 5% off (HSE06's 2%), at worst 31% high or 66% low, and the top frequency 3%. Across 120 crystals, r²SCAN's static permittivity was typically 4% off below 20, and 21% above. Our DFT code gives the electrons' response and force constants. A repeat uses VASP. Our own scripts take slopes where runs give only forces or Berry phases, impose symmetry and sum rules, find the modes, and apply Gonze and Lee's formulas."}, "notes": ["Our DFT code calculated the response to a field and the vibrations at Γ by perturbation theory in BLYP, for the relaxed crystal, in its magnetic order."], "values": {"electronic_permittivity": 2.62, "static_permittivity": 10.9, "refractive_index": 1.619, "birefringence": 0, "lowest_optical_vibration_at_Γ_in_cm⁻¹": 93, "highest_vibration_at_Γ_without_the_longitudinal_shift_in_cm⁻¹": 301, "highest_vibration_at_Γ_with_the_longitudinal_shift_in_cm⁻¹": 393}, "structure": {"cell": {"a": 4.34}, "sites": [["Rb", "1a", 0, 0, 0], ["Mn", "1b", 0.5, 0.5, 0.5], ["F", "3c", 0, 0.5, 0.5]], "relaxed_in": "BLYP", "starting_structure": "a calculated one from the Materials Project"}, "notes_on_the_results": {"notes": ["Electronic permittivity ε∞, with the ions held: 2.62. Well below the gap and above the vibrations, the mean gives a refractive index of 1.619.", "Born charges in e, as means over directions: Rb +1.24, Mn +2.48, F −1.24 (principal values −1.89, −0.91 and −0.91).", "Static permittivity, with the ions free and the cell held: 10.9. Of the 8.28 that the ions add to the mean, 4.07 comes from the vibration at 177 cm⁻¹ (kinetic energy 51% F and 49% Mn), 3.24 from that at 93 cm⁻¹ (56% Rb, 27% F and 17% Mn) and 0.97 from that at 301 cm⁻¹ (93% F). The polar vibrations' mean frequency, weighted by what each adds and taken over inverse squares, is 127 cm⁻¹.", "Optical vibrations at Γ, without the longitudinal shift, in cm⁻¹: 93* (×3), 140 (×3), 177* (×3), 301* (×3). Those marked * are infrared-active. The lowest one's kinetic energy is 56% Rb, 27% F and 17% Mn, and the highest one's 93% F. With the field that a long polar wave brings, the highest frequency in any direction is 393 cm⁻¹, and that vibration's kinetic energy is 74% F and 25% Mn."]}, "run_times": {"this_calculation": ["Our DFT code, BLYP DFPT Γ-point phonons, permittivity and Born charges with their ground state (10 atoms, 5×5×5 k-mesh, 6×6×6 k-mesh for the field's response in a reduced basis, spin-polarised): 61 s on 16 vCPUs (AMD EPYC)."]}}